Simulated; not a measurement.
{"formula": "Ag8GeTe6", "space_group": "P1", "property": "electric field gradients and quadrupole couplings", "method": {"name": "r²SCAN+rVV10", "program": "dft", "known_error": "In our tests on 74 crystals, 83 quadrupole couplings of various elements lay typically 10% from the measured ones, and within 25% four times in five, though small ones can be far off."}, "notes": ["The gradients are for atoms at rest. Vzz is the tensor's principal value of largest size. A coupling is the size of eQVzz/h, for the isotope's tabulated quadrupole moment Q (Stone, IAEA, INDC(NDS)-0833, 2021). A site's number counts its element's sites in the structure's order.", "Spin–orbit coupling is left out, which can move the gradients at and beside Te. In our tests it moved some heavy elements' by next to nothing, and Bi's in Bi₂Se₃ by over half.", "The remaining notes are on the crystal's structure and ground state.", "r²SCAN+rVV10 puts Cu's and Ag's filled d levels too high, so such a compound's gap is typically 0.6 to 1.1 eV too narrow, and can close."], "caution": "Some of these results are doubtful; see the notes after them.", "structure": {"cell": {"a": 8.143, "b": 8.101, "c": 8.294, "alpha": 60.13, "beta": 59.06, "gamma": 61.28}, "sites": [["Ag", "1a", 0, 0, 0], ["Ag", "1a", 0.0116, 0.3631, 0.532], ["Ag", "1a", 0.0044, 0.7627, 0.4223], ["Ag", "1a", 0.4479, 0.6162, 0.5453], ["Ag", "1a", 0.5609, 0.954, 0.4779], ["Ag", "1a", 0.751, 0.101, 0.757], ["Ag", "1a", 1.0461, 0.713, 0.8547], ["Ag", "1a", 0.8297, 0.1832, 0.3128], ["Ge", "1a", 0.5294, 0.5381, 0.0084], ["Te", "1a", 0.1267, 0.9977, 0.4727], ["Te", "1a", 0.4036, 0.3581, 0.9329], ["Te", "1a", 0.4195, 0.9178, 0.8737], ["Te", "1a", 0.416, 0.3902, 0.3936], ["Te", "1a", 0.8206, 0.6947, 0.263], ["Te", "1a", 0.9165, 0.4133, 0.8885]], "relaxed_in": "r²SCAN+rVV10", "starting_structure": "a calculated one from the Alexandria database"}, "values": {"sites": {"Ag1": {"Vzz_1e21_V_per_m2": 7.89, "asymmetry": 0.25}, "Ag2": {"Vzz_1e21_V_per_m2": 3.75, "asymmetry": 0.23}, "Ag3": {"Vzz_1e21_V_per_m2": -8.85, "asymmetry": 0.67}, "Ag4": {"Vzz_1e21_V_per_m2": -4.4, "asymmetry": 0.72}, "Ag5": {"Vzz_1e21_V_per_m2": 8.44, "asymmetry": 0.96}, "Ag6": {"Vzz_1e21_V_per_m2": -10.4, "asymmetry": 0.43}, "Ag7": {"Vzz_1e21_V_per_m2": -4.47, "asymmetry": 0.91}, "Ag8": {"Vzz_1e21_V_per_m2": 7.81, "asymmetry": 0.77}, "Ge": {"Vzz_1e21_V_per_m2": -2.57, "asymmetry": 0.56, "Vzz_axis": "at 26° to its shortest bond (to Te)", "isotope": "73Ge", "quadrupole_coupling_size_MHz": 12.2, "highest_NQR_line_MHz": 1.98}, "Te1": {"Vzz_1e21_V_per_m2": -6.38, "asymmetry": 0.72}, "Te2": {"Vzz_1e21_V_per_m2": 39.4, "asymmetry": 0.37}, "Te3": {"Vzz_1e21_V_per_m2": 43.0, "asymmetry": 0.26}, "Te4": {"Vzz_1e21_V_per_m2": 31.3, "asymmetry": 0.63}, "Te5": {"Vzz_1e21_V_per_m2": -13.7, "asymmetry": 0.39}, "Te6": {"Vzz_1e21_V_per_m2": 30.6, "asymmetry": 0.24}}}, "ground_state": {"method": "r²SCAN+rVV10", "program": "dft", "energy_above_hull_meV_per_atom": 14, "magnetic_order": "none"}, "notes_on_the_results": {"notes": ["By Löwdin's projections, Ge's p orbital along the axis of Vzz holds 0.85 electrons, and the two across it 0.83 each on average. These counts move charge from anions to cations, so they compare only between sites with like neighbours, and to about 0.03 electron. In our tests an imbalance of under 0.2 electron followed the gradient poorly.", "Where the asymmetry is near 1, Vzz's sign and axis say little.", "The remaining notes are on the crystal's structure and ground state.", "The crystal's relaxation moved far from the starting structure.", "The crystal lies 14 meV per atom above another structure of this formula, one built by analogy with a form of Ag₈GeS₆, in space group Pna2_1.", "The ground state's band edges weren't searched for again with spin–orbit coupling, so its gap with that may be too wide."]}, "run_times": {"this_property": ["r²SCAN+rVV10 single point with electric field gradients (15 atoms, 120 k-points): 64 s on 16 vCPUs (Intel Xeon).", "r²SCAN+rVV10 single point (15 atoms, 120 k-points): 1.8 min on 16 vCPUs (Intel Xeon).", "Together these used 46 vCPU-minutes."]}}